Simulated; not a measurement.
{"formula": "Ac2ClF5", "space_group": "Immm", "property": "effective masses", "method": {"name": "r²SCAN without spin–orbit coupling or phonons, as the bare bands' conductivity masses, averaged over each edge's carriers at 300 K", "program": "The DFT code and BoltzTraP2 26.3.1"}, "notes": ["A carrier's mass is the harmonic mean over directions.", "The distance to the next band is the least at one k-point, among the states within 0.1 eV of the edge.", "Coordinates of k are in the reciprocal axes of the conventional cell.", "The remaining notes are on the crystal's structure and ground state.", "The gap of a halide in r²SCAN is typically 25 to 35% too narrow, by our tests."], "caution": "Some of these results are doubtful; see the notes after them.", "values": {"electron_mass_mₑ": 0.52, "electron_masses_by_direction_mₑ": {"along c": 0.44, "along a": 0.47, "along b": 0.75}, "electron_density_of_states_mass_mₑ": 0.52, "effective_density_of_conduction_states_at_300_K_per_cm3": 9.5e+18, "conduction_bottom_at": "Γ", "distance_to_the_next_conduction_band_eV": 1.24, "hole_mass_mₑ": 9.8, "hole_masses_by_direction_mₑ": {"along b": 6.3, "along c": 9.0, "along a": 28}, "hole_density_of_states_mass_mₑ": 13, "effective_density_of_valence_states_at_300_K_per_cm3": 1.2e+21, "valence_top_at": "near k = (0.25, 0, 0)", "distance_to_the_next_valence_band_eV": 0.23}, "structure": {"cell": {"a": 4.203, "b": 7.548, "c": 9.749}, "sites": [["Ac", "4i", 0, 0, 0.2591], ["Cl", "2b", 0, 0.5, 0.5], ["F", "2c", 0.5, 0.5, 0], ["F", "8l", 0, 0.3215, 0.1875]], "relaxed_in": "r²SCAN", "starting_structure": "a calculated one from the Alexandria database"}, "ground_state": {"method": "r²SCAN", "program": "dft", "energy_above_hull_meV_per_atom": 51, "magnetic_order": "none"}, "notes_on_the_results": {"notes": ["The valence band comes within 0.02 eV of its top at Γ too."], "on_the_method": {"known_error": "We have no test on bands as narrow as its holes', whose masses depend strongly on the functional, and whose real carriers often hop as small polarons, while in our tests the electrons' masses of 12 semiconductors were 8% off HSE06's."}}, "run_times": {"this_property": ["r²SCAN single point with band energies, 5 runs (8 atoms, 72 k-points): from 7 s (bands at 1 k-point) to 38 s (bands at 162 k-points) on 4 vCPUs (Intel Xeon), summing to 94 s.", "r²SCAN single point with band energies, 2 runs (8 atoms, 72 k-points, bands at 320 k-points): 12 to 14 s each on 16 vCPUs (Intel Xeon).", "BoltzTraP2, band interpolation and Boltzmann transport (8 atoms, 4 bands, 297 irreducible k-points): 17 s on 4 vCPUs (AMD EPYC).", "Together these used 14 vCPU-minutes."]}}